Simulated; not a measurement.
{"formula": "Rb3NaAu2Sb2", "space_group": "Pm", "property": "relaxed structure and formation energy", "method": {"name": "r²SCAN+rVV10", "program": "dft"}, "notes": ["The values with spin–orbit coupling rest on a further run, with no atom moved. All the others leave it out.", "The hull is built from a list of measured and predicted phases of these elements, in the same method. Most of those were relaxed by a learned potential and then loosely by DFT, which in a few left the potential's cell as it was.", "In our tests the cohesive energies of 22 transition metals missed by 0.4 eV per atom on average, and a compound carries its elements' errors in proportion.", "A label such as Rb1 counts that element's sites, in the structure's order.", "The formation energy is relative to bcc Rb, bcc Na, fcc Au and rhombohedral Sb.", "Our list of phases has no other structure of this formula, so none was compared.", "Without spin–orbit coupling, a narrow gap in r²SCAN+rVV10 of a compound of Sb, Te, Hg or Tl can be too wide as well as too narrow."], "values": {"formation_energy_eV_per_atom": -0.532, "energy_above_hull_meV_per_atom": 27, "cohesive_energy_eV_per_atom": 2.64, "band_gap_eV": 1.03, "gap_is_direct": false, "least_direct_gap_eV": 1.09, "density_g_per_cm3": 5.62, "volume_Å3_per_atom": 33.84, "magnetic_order": "none", "formation_energy_with_spin_orbit_eV_per_atom": -0.525, "band_gap_with_spin_orbit_eV": 0.97, "least_direct_gap_with_spin_orbit_eV": 1.03, "dimensions_of_bonding": 3, "is_polar": true, "nearest_neighbours_Å": {"Au–Sb": 2.65, "Na–Au": 3.45, "Rb–Sb": 3.52, "Rb–Na": 3.57, "Rb–Au": 3.58}, "neighbours": {"Rb1": "4 Au (2 at 3.58 and 2 at 3.85 Å), 4 Rb (1 at 3.64, 2 at 3.86 and 1 at 3.90 Å), 4 Sb (1 at 3.69, 1 at 3.72 and 2 at 4.00 Å) and 2 Na at 4.21 Å", "Rb2": "4 Sb (1 at 3.52, 1 at 3.53 and 2 at 3.58 Å), 2 Au at 3.63 Å, 4 Rb (1 at 3.64, 1 at 3.90 and 2 at 4.24 Å) and 2 Na at 3.97 Å", "Rb3": "3 Na (1 at 3.57, 1 at 3.98 and 1 at 4.63 Å), 4 Au (2 at 3.60 and 2 at 3.68 Å), 4 Sb (1 at 3.75, 1 at 3.78 and 2 at 3.92 Å) and 4 Rb (2 at 3.86 and 2 at 4.24 Å)", "Na": "2 Au at 3.45 Å, 4 Sb (1 at 3.47, 2 at 3.58 and 1 at 3.62 Å) and 7 Rb at 3.57 to 4.63 Å [2 more Au at 4.56 Å]", "Au": "2 Sb at 2.65 and 2.66 Å (173° apart), 2 Au at 3.24 and 3.26 Å, 1 Na at 3.45 Å and 5 Rb at 3.58 to 3.85 Å", "Sb1 and Sb2": "2 Au at 2.65 to 2.66 Å (75 to 76° apart), 6 Rb at 3.52 to 4.00 Å and 2 Na at 3.47 to 3.62 Å"}, "lowest_mixture_of_other_formulas": [{"formula": "Rb2AuSb", "space_group": "Cmcm", "share_of_atoms": 0.75, "formation_energy_eV_per_atom": -0.575, "structure_is_by_analogy": true}, {"formula": "Na2AuSb", "space_group": "Cmcm", "share_of_atoms": 0.25, "formation_energy_eV_per_atom": -0.508, "structure_is_from": "the Materials Project"}], "energy_above_that_mixture_meV_per_atom": 27}, "structure": {"cell": {"a": 6.261, "b": 6.495, "c": 6.967, "beta": 107.13}, "sites": [["Rb", "1a", 0, 0, 0], ["Rb", "1a", 0.3713, 0, 0.6853], ["Rb", "1b", 0.0696, 0.5, 0.3126], ["Na", "1b", 0.7129, 0.5, 0.6291], ["Au", "2c", 0.5314, 0.2508, 0.1733], ["Sb", "1a", 0.7909, 0, 0.4424], ["Sb", "1b", 0.3089, 0.5, 0.8789]], "relaxed_in": "r²SCAN+rVV10", "before_relaxation": {"source": "a calculated one from the Open Quantum Materials Database", "space_group": "Pm", "cell": {"a": 6.5, "b": 6.758, "c": 6.845, "beta": 107.2}, "sites": [["Rb", "1a", 0, 0, 0], ["Rb", "1a", 0.3571, 0, 0.6738], ["Rb", "1b", 0.0318, 0.5, 0.3196], ["Na", "1b", 0.6722, 0.5, 0.6505], ["Au", "2c", 0.5148, 0.2546, 0.1782], ["Sb", "1a", 0.7746, 0, 0.4356], ["Sb", "1b", 0.2828, 0.5, 0.8863]]}}, "notes_on_the_results": {"notes": ["DFT reaches this structure both by itself and after a learned potential has taken the relaxation's first steps. No distortion of lower symmetry was looked for, except any that an order of spins or orbitals brings, so the crystal may be unstable against one.", "No moments survive from a start with parallel spins.", "The band gap is indirect, from the zone-boundary point k = (0.5, 0, −0.5) to Γ. The least direct gap lies at Γ. Here k is in the reciprocal axes of the conventional cell."], "on_the_method": {"known_error": "On compounds with a large volume per atom in our tests, it missed measured formation enthalpies by 0.06 eV per atom and volumes by 1.7% on average. Its competing phases and elements may have used any of our builds. Put on one zero, their energies agreed within 0.13 meV per atom in nine of ten, but about one magnetic run in fifty ended in another state."}}, "run_times": {"relaxation_and_ground_state": ["The learned potential PET-MAD, first guess at the structure, which DFT may not use (8 atoms): 17 s on 4 vCPUs (AMD EPYC).", "r²SCAN+rVV10 single point, 4 runs (8 atoms): from 17 s (24 k-points) to 38 s (150 k-points) on 4 vCPUs (Intel Xeon), summing to 1.9 min.", "r²SCAN+rVV10 relaxation (8 atoms, 72 k-points, 6 steps): 8 s on 16 vCPUs (AMD EPYC).", "r²SCAN+rVV10 relaxation (8 atoms, 3×3×3 k-mesh, 6 steps): 25 s on 4 vCPUs (Intel Xeon).", "r²SCAN+rVV10 single point with band energies (8 atoms, 36 k-points, bands at 86 k-points): 13 s on 16 vCPUs (Intel Xeon).", "r²SCAN+rVV10 single point with band energies (8 atoms, 36 k-points, bands at 20 k-points): 21 s on 4 vCPUs (Intel Xeon).", "r²SCAN+rVV10+SOC single point with band energies (8 atoms, 24 k-points, bands at 13 k-points): 18 s on 16 vCPUs (Intel Xeon).", "Together these used 22 vCPU-minutes."]}}